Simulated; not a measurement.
{"formula": "Sc4Co2IrCu", "space_group": "R-3m", "property": "Bader charges", "method": {"name": "r²SCAN, with Bader's analysis of the density", "program": "our DFT code", "known_error": "In our tests on over 100 crystals, our DFT code's and VASP's mean charges of an element differed by 0.01 e in the median, and by about 0.3 e at most, in perchlorates, where our DFT code's match a calculation with all the electrons."}, "notes": ["A Bader charge is not an oxidation state: in a salt it's usually smaller, and in an alloy it also counts how the atoms share the space.", "Our own script averages the atoms' charges, and gives any maximum of the density on a bond between two like atoms of a non-metal or metalloid to those atoms.", "Electrons between the atoms, as in an electride, count as an atom's unless the density has a maximum there.", "The values leave out spin–orbit coupling.", "The remaining notes are on the crystal's structure and ground state.", "r²SCAN puts the magnetic metals Cr, Fe and Co too low in energy beside many of their compounds, so one that has been made can seem unstable, most of all where that element is among its competing phases.", "r²SCAN can give a metal moments that are too large, or that the real one lacks, and can choose the wrong order."], "values": {"mean_charges_e": {"Sc": 1.51, "Co": -1.14, "Ir": -2.37, "Cu": -1.38}, "mean_basin_volumes_Å3": {"Sc": 10.7, "Co": 19.9, "Ir": 27.4, "Cu": 21.3}}, "structure": {"cell": {"a": 4.521, "c": 22.203}, "sites": [["Sc", "6c", 0, 0, 0.1233], ["Sc", "6c", 0, 0, 0.3737], ["Co", "6c", 0, 0, 0.25], ["Ir", "3a", 0, 0, 0], ["Cu", "3b", 0, 0, 0.5]], "relaxed_in": "r²SCAN", "starting_structure": "a calculated one from the Alexandria database"}, "ground_state": {"method": "r²SCAN", "program": "our DFT code", "energy_above_hull_meV_per_atom": 21, "magnetic_order": "antiferromagnetic"}, "run_times": {"this_property": ["Our DFT code, r²SCAN single point with Bader charges (16 atoms, 336 k-points, spin-polarised): 69 s on 16 vCPUs (AMD EPYC)."]}}